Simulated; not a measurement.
{"formula": "AgPS", "space_group": "Pnma", "property": "band gap", "method": {"name": "HSE06, without phonons or spin–orbit coupling, but for the values that name the coupling", "program": "dft", "known_error": "In our tests on 80 compounds of Cu or Ag, HSE06 missed the measured gap by 0.35 eV on average, and was usually too narrow."}, "notes": ["HSE06's band edges were sought on its k-mesh, at points where the ground state's bands lie at or near their edges, and where its own levels pointed to a narrower gap. So a place that symmetry doesn't fix is usually taken from those bands, and is only rough.", "Coordinates of k are in the reciprocal axes of the conventional cell."], "structure": {"cell": {"a": 11.992, "b": 3.542, "c": 5.877}, "sites": [["Ag", "4c", 0.1468, 0.25, 0.0913], ["P", "4c", 0.0013, 0.25, 0.3738], ["S", "4c", 0.3428, 0.25, 0.2666]], "relaxed_in": "r²SCAN", "starting_structure": "a calculated one from the Alexandria database"}, "values": {"band_gap_eV": 0.89, "gap_type": "indirect", "valence_top_at": "Γ", "conduction_bottom_at": "near k = (0.08, 0, 0.39)", "least_direct_gap_eV": 1.05, "least_direct_gap_at": "Γ", "band_gap_with_spin_orbit_eV": 0.89}, "ground_state": {"method": "r²SCAN", "program": "dft", "energy_above_hull_meV_per_atom": 35, "band_gap_eV": 0.36, "magnetic_order": "none"}, "notes_on_the_results": {"notes": ["Spin–orbit coupling doesn't change the gap in r²SCAN on this structure, and so is taken not to change HSE06's."]}, "run_times": {"this_property": ["HSE06 single point with band energies (12 atoms, 64 k-points, bands at 1 k-point): 54 s on 16 vCPUs (AMD EPYC).", "HSE06 single point (12 atoms, 64 k-points): 50 s on 16 vCPUs (AMD EPYC).", "r²SCAN+SOC single point with band energies (12 atoms, 64 k-points, with a search for the band edges over many further k-points): 2.9 min on 16 vCPUs (AMD EPYC).", "Together these used 75 vCPU-minutes.", "Of these, the runs added for a study of the band edges with spin–orbit coupling (methods run: r²SCAN+SOC) used 47 vCPU-minutes.", "A calculation may also rest on runs that weren't added for it."]}}